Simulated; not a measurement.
{"material": "amorphous Ge₄₈Te₅₂", "nominal_atomic_percent": {"Ge": 48.0, "Te": 52.0}, "how_its_cells_were_made": "A learned potential (a NEP) cooled 6 melts of about 100 atoms (starting temperature 1200 K) at 0.7 to 2.1 K/ps, under 0.3 GPa, and another, PET-MAD, annealed them. VASP, in r²SCAN+rVV10 without spin, then relaxed each glass's atoms and volume at 0 K. The melts were cooled under a load, which was chosen to bring six trial glasses near their measured densities. So fast a quench leaves more disorder than a real glass has, and the composition may really crystallise or unmix.", "cells": 6, "density": {"method": "The volume that VASP's r²SCAN+rVV10 gave after the learned potential's quench.", "known_error": "It was about 4% under the measured density in 32 chalcogenide glasses and films.", "g_per_cm3": 5.56}, "thermal_conductivity": {"method": "Calculated by the harmonic theory of Allen and Feldman, in r²SCAN+rVV10 without spin, by our plane-wave PAW DFT code. That relaxed each cell's atoms again at its volume, to 0.003 eV/Å, and found its force constants by perturbation theory, at 300 eV and Γ. They were interpolated to 4×4×4 wavevectors, with the long-ranged forces of the Born charges. Those forces are left out in cells 2, 3, 4, 5 and 6, where the filled and empty levels at that k-point, which may be a defect's, lie within 0.5 eV, and the levels there are smeared by 0.05 eV. A mode's diffusivity sums its couplings to the others by the heat flux, and we gave that sum's delta function a Gaussian's standard deviation of 0.31 to 0.32 meV, which is four spacings of the lower half of the modes. The modes have Bose–Einstein statistics, and the structure is frozen at every temperature. Anharmonicity, the long free paths of sound waves, any electrons' heat and a film's interfaces are left out.", "known_error": "It usually reads low, and it failed its check on changes. For about 35 chalcogenide glasses and films at room temperature, it gave a median of about 0.75 of the measured value, and 0.6 to 1.15 for eight in ten. Most bulk selenides read about 0.7, as did Ge₂Sb₂Te₅, the best-measured film, while one laboratory's films and two Te-rich glasses mostly read high. It followed the changes among bulk Ge–Ga–Se glasses, but among like tellurides it did worse than assuming none. Other temperatures are unchecked, and many such glasses soften or crystallise below 600 K.", "numerical_tests": "In tests on about ten chalcogenide cells, another k-point moved the value at 300 K by up to 4%, and the recommended 500 eV by about 1% at most. Leaving out the Born charges' forces lowered it by 2 to 6%. VASP's force constants, with our own sum, gave 7% more in one cell. Twice the atoms moved GeSe₂'s by −1 ± 3%.", "at_300_k_w_per_m_k": 0.177, "its_standard_error_over_the_cells": 0.008, "by_cell_at_300_k_w_per_m_k": {"1": 0.155, "2": 0.186, "3": 0.177, "4": 0.18, "5": 0.156, "6": 0.204}, "thermal_diffusivity_at_300_k_mm2_per_s": 0.133, "by_temperature_w_per_m_k": {"100 K": 0.163, "150 K": 0.171, "200 K": 0.174, "250 K": 0.176, "300 K": 0.177, "400 K": 0.177, "500 K": 0.178, "600 K": 0.178}}, "minimum_thermal_conductivity": {"method": "Cahill and Pohl's formula, for comparison, with the speeds of sound from Voigt's averages of VASP's r²SCAN+rVV10 elastic constants. For those a learned potential proposed how the ions follow a strain.", "known_error": "It reads high. For about 35 chalcogenides, the value at 300 K was a median 1.3 times the measured one, and 1.1 to 2.1 for eight in ten. Such cells' Young's moduli average about 14% under the measured ones, so the speeds are probably a little low.", "longitudinal_and_transverse_speeds_km_per_s": [2.64, 1.48], "at_300_k_w_per_m_k": 0.31, "at_high_temperature_w_per_m_k": 0.32}, "thermodynamics": {"method": "Our harmonic sums over the same r²SCAN+rVV10 modes of our DFT code, at constant volume.", "known_error": "They weren't checked against measurements. They leave out anharmonicity, expansion, the glass transition and the configurational entropy.", "heat_capacity_j_per_g_k": {"100 K": 0.194, "150 K": 0.219, "200 K": 0.23, "250 K": 0.236, "300 K": 0.239, "400 K": 0.242, "500 K": 0.244, "600 K": 0.244}, "vibrational_entropy_at_300_k_j_per_k_and_mole_of_atoms": 45.5, "zero_point_energy_mev_per_atom": 20.9}, "vibrations": {"method": "Our sums over the same harmonic r²SCAN+rVV10 modes and Allen–Feldman diffusivities of our DFT code, with the cells pooled. A participation ratio is 1 where all atoms share a mode's energy equally.", "known_error": "They weren't checked against measurements. In four cells of various glasses, VASP's wavenumbers agreed within about 5 cm⁻¹ (root mean square). So small a cell describes the lowest band poorly, and overstates a localised mode's participation ratio.", "columns": ["per cent of the modes", "their mean diffusivity in mm²/s", "per cent of the conductivity at 300 K", "their mean participation ratio at Γ", "per cent of the infrared intensity at Γ, by the Born charges of cell 1"], "by_wavenumber_per_cm": {"0 to 20": [1.8, 0.643, 9.1, 0.35, 0.4], "20 to 40": [9.3, 0.317, 22.8, 0.46, 2.4], "40 to 60": [14.5, 0.225, 25.3, 0.48, 5.2], "60 to 80": [15.2, 0.173, 20.2, 0.49, 7.2], "80 to 100": [10.7, 0.107, 8.7, 0.38, 7.3], "100 to 120": [6.0, 0.064, 2.9, 0.23, 14.9], "120 to 140": [7.2, 0.062, 3.3, 0.25, 18.1], "140 to 160": [8.8, 0.055, 3.6, 0.22, 17.3], "160 to 180": [8.7, 0.037, 2.4, 0.19, 11.4], "180 to 200": [6.2, 0.022, 1.0, 0.12, 6.0], "200 to 220": [5.5, 0.013, 0.5, 0.08, 5.6], "220 to 240": [4.0, 0.008, 0.2, 0.06, 2.9], "240 to 260": [1.4, 0.002, 0.0, 0.04, 1.0], "260 to 280": [0.6, 0.0, 0.0, 0.03, 0.2], "280 to 300": [0.1, 0.0, 0.0, 0.02, 0.0]}}, "notes_on_the_results": {"remarks": ["3 of the 6 melts showed Bragg peaks at first, and ended amorphous only when cooled again, faster."]}, "run_times": ["r²SCAN+rVV10 relaxation, perturbation theory with a field and Allen–Feldman sums in our DFT code (100 atoms): 1,021 s on 16 vCPUs (AMD EPYC).", "r²SCAN+rVV10 relaxation, perturbation theory and Allen–Feldman sums in our DFT code, 5 runs (100 atoms): 764 to 1,046 s each on 16 vCPUs (AMD EPYC)."]}